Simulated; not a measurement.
{"film": "amorphous In–Ga–Zn oxide (In:Ga:Zn = 2:1:1)", "defect": "one H in an oxygen vacancy", "method": "Plane-wave PAW DFT in VASP 6.6.1, with the potentials In_d, Ga_d_GW, Zn, O and H, at 450 eV, in a periodic amorphous cell of about 72 metal atoms, made self-consistent at the one k-point (¼, ¼, ¼). Each run begins with a rough one in PBEsol, which in a charged cell gives a BRMIX warning, as it starts from neutral atoms. Every run is a single point at a structure that r²SCAN relaxed in our DFT code, in a cell that a learned potential had quenched. A defect's structure is a minimum from a search about one site. It needn't be the lowest there, nor its charge the stable one. The cell has one defect for about 100 O, and a uniform background cancels any charge. Its O are matched to the perfect film's by the least movement, which also names any vacant site, and a distance from the defect is from the nearest of that site and its H. r²SCAN and LAK are meta-GGAs, and HSE06 is a screened hybrid. A shift is a core electron's binding energy, as XPS sees it, less its element's mean in the perfect cell. An initial-state shift has no hole, and is that of the depth of r²SCAN's 1s level, for the metals too. A shift with the hole comes from the cost in total energy of taking an electron from one atom's O 1s, In 3d, Ga 2p or Zn 2p shell and out of the cell, while the valence electrons relax, without spin, and the atoms and the other core electrons are held. That cost less the 1s level's depth is set against its mean over eight O, or two atoms of that metal, drawn at random from the perfect cell, and the difference is added to the initial-state shift. A defect's cell is aligned with the perfect one on the levels of the half of the atoms that lie furthest from the defect. The atoms described are any hydroxyl's O, the nearest metal to any H on metal and, where electrons are trapped, the nearby metal or pair of metals whose spheres gain most s electrons in r²SCAN. Beside an H, those must also match the metals that hold the electrons in our DFT code. If that leaves no O or no metal, the most changed one is added, which is that within 4 Å whose 1s level the defect moves most, up or down. In, Ga and Zn count as bonded to O within 2.65, 2.35 and 2.5 Å, and to H within 2.45, 2.2 and 2.25, and H to O within 1.3.", "film's_making": "The film is modelled by 8 cubic, periodic and stoichiometric cells of 171 atoms, with no surface and no hydrogen of their own. A learned potential cooled each from a melt, at 10 K/ps from 1,900 to 700 K, at no pressure. r²SCAN relaxed the cells to zero pressure, though a cube keeps a shear stress of about 1 GPa, and aged them: it put a vacancy (neutral, and +2) or a proton at each O, or a hydride beside each metal atom, relaxed, undid that and relaxed again, and kept any form that was over 0.04 eV lower with no O–O or metal–metal bond. A wider search can still find lower ones. A sputtered or ALD film isn't made so, and its structure may differ.", "known_errors": "An initial-state shift can have the wrong sign beside a defect: in our first 450 or so defects, r²SCAN's hole added 0.4 to 1.0 eV at a hydroxyl, and took 0.3 to 1.0 eV from a metal with trapped electrons, 0.2 ± 0.1 from a hydride's metal and 0.1 ± 0.2 from an O beside a vacancy. Beside a charged defect that was alone, with no free carriers, the shifts would be roughly 0.2 eV higher for each positive charge and lower for each negative one, which can be 100% of them, and that isn't added. The few drawn atoms leave the zero of the shifts with a hole unsure by about 0.04 eV, or 8% of a shift of 0.5 eV. In five defects' cells, a cutoff of 600 eV or four k-points moved r²SCAN's shifts by at most 0.01 eV, or 2% of their mean size. Between gases, such shifts were within about 5% of those of PySCF with all electrons, though each metal had only two or three gases. No larger cell was tried, and no second code has repeated a film.", "lab_check": "Against hydroxyls' measured O 1s shifts in eight crystalline hydroxides and oxyhydroxides, r²SCAN's were 14% (0.16 eV) off on average, mostly too small, which passes our bar of 25%. LAK's and HSE06's were 12% off. In amorphous InGaZnO₄, ZnGa₂O₄ and ZnAl₂O₄, seven separations of O 1s from a metal's line, less the same in that metal's own oxide, were 92% (0.23 eV) off in r²SCAN, which misses that bar, though the sources themselves scatter by 0.1 to 0.3 eV. The shifts of metal–metal bonds in GaSe and InSe had the right sign and were 33% too small, but are too few for a test. No shift at a vacancy or a hydride was checked.", "series": "XPS shifts: single H atoms in oxygen vacancies in amorphous In–Ga–Zn oxide (In:Ga:Zn = 2:1:1)", "cell": {"name": "cell 7, site 90", "atoms_with_no_defect": "In36 Ga18 Zn18 O99", "side_Å": 13.11, "film's_density_g/cm³": 6.1}, "charge": "−1", "hydrogen_is": "H on metal", "metals_about_the_vacant_site_in_the_perfect_film": "InGa2", "atoms_within_4_Å_of_the_defect_or_described_below,_by_their_numbers_in_this_cell,_xyz_in_Å": "the vacant site: -0.13 -0.21 -0.40; H 170: 0.00 0.00 0.00; Ga 39: -1.31 -0.18 1.08; In 9: 1.02 1.35 -0.97; O 152: -1.21 2.04 -1.06; O 138: -2.76 -0.72 -0.01; O 162: -0.69 -1.39 2.23; Ga 40: 0.80 -2.46 -1.60; O 98: 1.00 -1.03 -2.74; O 73: -1.77 1.53 1.60; O 156: 1.24 -2.72 0.15; O 108: 2.70 1.25 0.45; Zn 62: -2.86 1.07 -1.13; O 96: -0.98 -2.86 -1.88; Zn 60: -2.61 -1.76 -1.85; O 163: 0.92 3.24 0.22; O 74: -2.65 -0.07 -2.65; Zn 56: 0.07 -3.13 1.88; In 16: -1.02 3.42 0.90; O 72: 2.70 1.21 -2.30; In 20: 2.92 0.16 2.35; O 102: 0.85 2.98 -2.56; In 19: 3.10 -2.33 0.97", "about_this_form": ["In r²SCAN this form's highest filled level lies over the conduction edge or within 0.3 eV of it, so in a larger cell the band may take its electrons.", "Its H is bonded as at charge +1, and metals nearby trap the two further electrons. Except in Ga-rich films with no In, such forms nearly always lie over their site's form at +1 in HSE06, even with the Fermi level at the conduction edge."], "atoms": [{"line": "O 1s of atom 163", "is": "the most changed O within 4 Å", "neighbours_(and_how_many_O_each_metal_has)": "Zn at 1.92 Å (4 O), In at 2.06 Å (6 O), In at 2.13 Å (6 O), In at 2.23 Å (5 O)", "from_the_defect_Å": 3.37, "in_the_perfect_film": "Zn at 1.89 Å (4 O), In at 2.13 Å (6 O), In at 2.15 Å (6 O), In at 2.19 Å (5 O)", "moved_from_there_Å": 0.12, "initial-state_shift_in_r²SCAN_eV": 0.05, "of_which_the_change_from_the_perfect_film_eV": -0.47, "shift_with_the_hole_eV": {"r²SCAN": 0.1, "LAK": 0.07, "HSE06": 0.1}}, {"line": "Ga 2p of atom 39", "is": "the nearest metal to an H on metal", "neighbours": "O at 1.78, 1.84 and 1.89 Å; H at 1.71 Å; nearest metal Zn at 2.98 Å", "from_the_defect_Å": 1.71, "in_the_perfect_film": "O at 1.79, 1.86, 1.87 and 1.90 Å; nearest metal Zn at 2.97 Å", "moved_from_there_Å": 0.11, "initial-state_shift_in_r²SCAN_eV": 0.43, "of_which_the_change_from_the_perfect_film_eV": 0.41, "shift_with_the_hole_eV": {"r²SCAN": 0.21, "LAK": 0.2, "HSE06": 0.24}}, {"line": "In 3d of atom 19", "is": "a metal with a share of the trapped electrons", "neighbours": "O at 2.07, 2.10 and 2.11 Å; nearest metal In at 2.86 Å", "from_the_defect_Å": 4.0, "in_the_perfect_film": "O at 2.02, 2.04, 2.11, 2.16 and 2.45 Å; nearest metal Ga at 3.09 Å", "moved_from_there_Å": 1.08, "s_electrons_gained_in_r²SCAN": 0.13, "initial-state_shift_in_r²SCAN_eV": 0.08, "of_which_the_change_from_the_perfect_film_eV": -0.16, "shift_with_the_hole_eV": {"r²SCAN": -0.53, "LAK": -0.56, "HSE06": -0.56}}, {"line": "In 3d of atom 20", "is": "a metal with a share of the trapped electrons", "neighbours": "O at 2.11, 2.17, 2.20 and 2.21 Å; nearest metal In at 2.86 Å", "from_the_defect_Å": 3.76, "in_the_perfect_film": "O at 2.04, 2.08, 2.08 and 2.11 Å; nearest metal Zn at 3.35 Å", "moved_from_there_Å": 0.45, "s_electrons_gained_in_r²SCAN": 0.06, "initial-state_shift_in_r²SCAN_eV": 0.01, "of_which_the_change_from_the_perfect_film_eV": -0.11, "shift_with_the_hole_eV": {"r²SCAN": -0.6, "LAK": -0.63, "HSE06": -0.66}}], "other_atoms_within_4_Å": {"columns": "the atom (and its neighbours), its distance from the defect in Å, its initial-state shift in r²SCAN, and the change in that from the perfect film, in eV", "rows": ["In 9 (5 O and 1 H, was 5 O) 1.95 0.75 0.46", "O 152 (In2GaZn, was InGaZn) 2.58 0.04 0.30", "O 138 (Ga2Zn2) 2.71 0.66 0.18", "O 162 (InGaZn) 2.72 -0.26 0.07", "Ga 40 (4 O) 2.72 -0.05 0.10", "O 98 (In2Ga) 2.72 0.01 0.25", "O 73 (In2Ga) 2.83 0.23 -0.08", "O 156 (InGaZn) 2.91 -0.10 -0.12", "O 108 (In3Zn, was In3) 3.01 -0.30 0.03", "Zn 62 (4 O) 3.11 -0.10 0.13", "O 96 (InGaZn2) 3.16 0.02 -0.05", "Zn 60 (4 O) 3.27 0.13 0.05", "O 74 (GaZn2) 3.38 -0.45 0.08", "Zn 56 (4 O) 3.66 0.14 0.14", "In 16 (6 O) 3.68 -0.02 0.02", "O 72 (In3Zn) 3.69 -0.32 0.03", "O 102 (In2GaZn) 3.97 0.10 -0.18"]}, "initial-state_shifts_in_r²SCAN_of_the_cell's_98_O": {"mean_change_from_the_perfect_film_of_the_12_within_4_Å_eV": 0.0, "greatest_eV": {"here": 0.75, "at_the_same_sites_in_the_perfect_film": 0.89}, "number_over_+0.8_eV": {"here": 0, "at_the_same_sites_in_the_perfect_film": 2}}, "rough_addition_to_the_shifts_beside_the_defect_if_it_were_alone,_with_no_background_or_free_carriers,_as_a_point_charge_in_the_film's_calculated_static_permittivity_eV": -0.19, "mean_seconds_for_one_hole_on_16_vCPUs,_with_the_last_two_starting_from_r²SCAN's_orbitals": {"the start in PBEsol": 281, "r²SCAN": 446, "LAK": 581, "HSE06": 2615}, "run_times": ["r²SCAN ground state, with core levels and field gradients, in VASP, 2 runs (171 atoms): 644 to 697 s each on 16 vCPUs (Intel Xeon).", "single points with a core hole in r²SCAN, then LAK, then HSE06, in VASP, 4 runs (171 atoms): 3,515 to 4,582 s each on 16 vCPUs (AMD EPYC, Intel Xeon).", "LAK ground state, with core levels and field gradients, in VASP (171 atoms): 1,315 s on 16 vCPUs (AMD EPYC).", "HSE06 ground state, with core levels and field gradients, in VASP (171 atoms): 2,450 s on 16 vCPUs (AMD EPYC)."]}